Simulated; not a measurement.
{"formula": "Na2AgSb", "space_group": "Cmcm", "property": "electric field gradients and quadrupole couplings", "method": {"name": "r²SCAN+rVV10", "program": "dft", "known_error": "In our tests on 74 crystals, 83 quadrupole couplings of various elements lay typically 10% from the measured ones, and within 25% four times in five, though small ones can be far off."}, "notes": ["The gradients are for atoms at rest. Vzz is the tensor's principal value of largest size. A coupling is the size of eQVzz/h, for the isotope's tabulated quadrupole moment Q (Stone, IAEA, INDC(NDS)-0833, 2021).", "Spin–orbit coupling is left out, which can move the gradients at and beside Sb. In our tests it moved some heavy elements' by next to nothing, and Bi's in Bi₂Se₃ by over half.", "The remaining notes are on the crystal's structure and ground state.", "Without spin–orbit coupling, a narrow gap in r²SCAN+rVV10 of a compound of Sb, Te, Hg or Tl can be too wide as well as too narrow."], "caution": "Some of these results are doubtful; see the notes after them.", "values": {"sites": {"Na": {"Vzz_1e21_V_per_m2": -0.51, "asymmetry": 0.81, "isotope": "23Na", "quadrupole_coupling_size_MHz": 1.29, "highest_NQR_line_MHz": 0.711}, "Ag": {"Vzz_1e21_V_per_m2": -17.4, "asymmetry": 0.39}, "Sb": {"Vzz_1e21_V_per_m2": -8.25, "asymmetry": 0.81, "Vzz_axis": "along a", "isotope": "121Sb", "quadrupole_coupling_size_MHz": 108, "highest_NQR_line_MHz": 29.6}}}, "structure": {"cell": {"a": 9.162, "b": 7.866, "c": 5.701}, "sites": [["Na", "8g", 0.1776, 0.3509, 0.25], ["Ag", "4a", 0, 0, 0], ["Sb", "4c", 0, 0.7084, 0.25]], "relaxed_in": "r²SCAN+rVV10", "starting_structure": "a measured one from the Crystallography Open Database"}, "ground_state": {"method": "r²SCAN+rVV10", "program": "dft", "energy_above_hull_meV_per_atom": 0, "magnetic_order": "none"}, "notes_on_the_results": {"notes": ["By Löwdin's projections, Sb's p orbital along the axis of Vzz holds 1.59 electrons, and the two across it 1.45 each on average. These counts move charge from anions to cations, so they compare only between sites with like neighbours, and to about 0.03 electron. In our tests an imbalance of under 0.2 electron followed the gradient poorly.", "Where the asymmetry is near 1, Vzz's sign and axis say little.", "The remaining notes are on the crystal's structure and ground state.", "Learned potentials relaxed some other structures of this formula and put them higher, and DFT didn't calculate them, so one may still be lower."]}, "run_times": {"this_property": ["r²SCAN+rVV10 single point with electric field gradients (8 atoms, 180 k-points): 11 s on 4 vCPUs (AMD EPYC).", "r²SCAN+rVV10 single point (8 atoms, 180 k-points): 19 s on 4 vCPUs (AMD EPYC).", "Together these used 2.0 vCPU-minutes."]}}